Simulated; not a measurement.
{"material": "amorphous SiO₂/largely crystalline HfO₂ with an oxide layer of 50% La and 50% W, at 10.9×10¹⁴ cations/cm²", "family": "thinner and thicker dipole layers between amorphous silica and largely crystalline hafnia", "design": {"dopant": "W", "codopant": "La", "share": 50, "cations": 12}, "added_cations_1e14_per_cm2": {"La": 5.44, "W": 5.44}, "method": "Learned potentials made this structure. NEP89 quenched the two films, and PET-MAD relaxed them, and then, with every mass set to 25 u, melted the middle of the stack at 5000 K, held it at 3200 K for 4.5 ps, cooled it to 1400 K in 9 ps and then to 100 K, and relaxed it. r²SCAN at 500 eV (PAW, Γ point, dipole correction) then relaxed it for up to 12 steps, towards 0.12 eV/Å. Atoms tagged 0 stayed where the potentials put them, and those tagged 2 moved as one body. The undoped stacks' and crystalline oxides' values were calculated beforehand in the DFT code, with the same PAW files. A threshold shift is the vacuum step of a blank, which is the same stack with a layer of HfO₂, less this stack's. The blank's layer has as many cations as this one. What HSE06 adds to the blank is taken from a blank with eight. No cell was tested for whether bonds still join the silica to the hafnia.", "check_against_measurements": "At this dose the method failed its check. With La, Al and Y, mean shifts from the blank were 0.37 V off, where predicting no shift gives 0.29, though the three came out in the measured order. From the stack with no layer, which wasn't the check's zero, they were 0.20 V off. The measured values were interpolated or scaled from other doses, and the other elements and quantities are unchecked at this one. Measured with La alone, in other stacks: −55 mV for each 10¹⁴/cm² (Suarez-Segovia et al., IEEE Electron Device Letters), and −0.35 V from a cap of unknown dose (Sato et al., VLSI Symposium 2008). No measured shift was compared for W.", "limits": "There is no silicon channel, gate metal or fixed charge, and the layer was put at the interface by hand. The potentials have no explicit long-range electrostatics. PET-MAD's energies favour large dipoles more than r²SCAN's do, so it probably exaggerates differences between layers. The slab's free faces can set its gap. The melt's height is fixed by an assumed volume for each oxide, which the added thickness mostly repeats.", "note": "This is one small glass. Its step scatters from glass to glass by 0.6 to 1.2 V, depending on the layer, so only the mean of many is a prediction. A state's shares are as the DFT code divides it among the atoms, and another division would give other shares.", "zero_of_the_shifts": "The blank only adds HfO₂ to HfO₂, which should shift nothing, yet its vacuum step lies 0.41 ± 0.05 V from that of the stack with no layer, for an unknown cause. So the zero of these shifts is unsure by about that much, and those from the blank were mostly more negative than the measured ones.", "threshold_shift_of_all_cells_V": {"mean": -0.725, "standard_error": 0.071, "cells": 125, "mean_from_the_stack_with_no_layer": -0.318}, "left_out_of_the_mean_because": "the gap was under 0.2 eV", "r2SCAN": {"vacuum_step_hafnia_less_silica_eV": -2.523, "slab_gap_eV": 0.05, "highest_filled_state_shares": {"O": 0.95, "Si": 0.05, "Hf": 0.0, "La": 0.0, "W": 0.0}, "lowest_empty_state_shares": {"O": 0.39, "Si": 0.0, "Hf": 0.04, "La": 0.01, "W": 0.56}, "threshold_shift_V": 0.437, "largest_force_left_eV_per_angstrom": 0.055, "dopants": {"La": {"effective_coordination_number": 6.59, "oxygen_bond_angstrom": 2.512, "share_of_its_oxygens_on_Si": 0.08, "share_of_its_oxygens_on_Hf": 0.68}, "W": {"effective_coordination_number": 4.78, "oxygen_bond_angstrom": 1.85, "share_of_its_oxygens_on_Si": 0.19, "share_of_its_oxygens_on_Hf": 0.41}}, "Si_O_Si_bridges": 44, "oxygens_on_one_Si": 8, "O_O_bonds": 0}, "structure_from_the_learned_potentials": {"cell_angstrom": [10.5, 10.5, 32.0], "elements": "O O Si O Si O O O O O Si Si O O O O O O O Si O O Si O O O O O Si O O O O Si O Si O Si O O Si O O O Si O O O Si O Si Si Si Si Si O O O O O O O O O Si Si Si Si O Si O Si O O O Hf O O O O O O O Hf Hf O O O O O Hf Hf O O O O O O Hf Hf O O Hf O Hf O O Hf Hf O Hf Hf O O Hf O Hf O O Hf O O O O O O Hf O Hf O O Hf O O O Hf O Hf Hf O O Hf Hf O O O O O La W O O O O O O O O La O O W W O O La La O O O W W O W O O La O La O O O O", "tags": "111011001000011111000100110010101011101010011011010000000011000001111111212212121112222111212211112111111221122112221222212122221122111211222112111111111111111111111111111111111111111", "positions_angstrom": [[1.87, 3.53, 11.992], [10.285, 4.296, 9.45], [1.247, 0.656, 9.235], [2.556, 7.418, 8.698], [2.479, 2.032, 11.717], [4.106, 2.296, 11.791], [2.048, 0.667, 7.871], [3.734, 3.728, 5.937], [1.348, 9.632, 9.811], [0.396, 8.59, 7.653], [4.088, 7.032, 8.347], [5.14, 9.681, 6.818], [4.251, 5.845, 7.26], [2.631, 7.574, 16.254], [9.937, 7.848, 12.368], [8.006, 4.016, 12.4], [0.17, 7.347, 9.871], [0.795, 5.777, 11.828], [7.866, 5.01, 7.548], [4.957, 4.532, 6.622], [5.914, 10.472, 8.02], [8.171, 10.488, 9.36], [1.022, 4.642, 8.511], [4.654, 8.32, 7.558], [4.959, 10.41, 12.029], [6.315, 8.93, 10.188], [7.579, 8.41, 7.849], [7.849, 2.363, 8.288], [8.117, 2.402, 12.297], [9.134, 9.117, 5.776], [9.119, 1.809, 13.436], [1.551, 3.405, 7.599], [7.067, 4.255, 9.927], [1.189, 8.236, 9.001], [4.601, 1.472, 14.235], [10.121, 6.693, 11.211], [4.482, 7.868, 11.77], [7.139, 3.821, 8.368], [3.466, 5.515, 11.778], [9.204, 5.132, 5.405], [2.041, 4.946, 11.214], [6.347, 9.361, 5.743], [3.873, 10.435, 6.145], [2.24, 4.964, 9.605], [5.586, 9.022, 11.608], [7.524, 7.031, 5.662], [6.122, 5.77, 11.818], [10.292, 1.258, 8.928], [2.306, 0.413, 6.287], [2.046, 1.567, 10.273], [7.704, 5.474, 6.0], [7.001, 9.549, 8.843], [0.225, 5.644, 5.793], [2.143, 3.384, 6.057], [7.676, 8.526, 6.223], [5.615, 3.677, 7.838], [6.231, 4.824, 5.593], [2.024, 1.841, 5.554], [4.869, 6.494, 9.641], [8.677, 2.002, 10.859], [0.423, 7.21, 5.337], [0.58, 5.734, 7.387], [1.295, 9.807, 5.621], [1.266, 4.502, 5.228], [0.193, 8.676, 6.062], [4.724, 6.347, 11.239], [7.479, 5.044, 11.254], [8.76, 1.493, 9.333], [8.619, 6.152, 11.044], [5.093, 1.385, 12.701], [2.01, 1.234, 13.02], [9.716, 8.133, 13.897], [9.198, 6.948, 24.937], [7.561, 0.764, 23.089], [7.448, 9.701, 26.711], [5.7, 8.412, 26.331], [1.788, 1.283, 20.877], [2.202, 4.428, 24.747], [0.395, 6.756, 17.626], [3.952, 2.018, 26.77], [0.335, 5.912, 23.09], [2.707, 5.336, 17.422], [8.341, 2.883, 17.164], [9.204, 3.169, 26.335], [0.449, 0.584, 25.236], [5.706, 4.42, 24.75], [0.454, 2.018, 26.764], [9.188, 1.853, 20.232], [0.646, 0.913, 23.131], [3.884, 0.51, 23.076], [9.198, 8.413, 26.329], [5.731, 1.403, 22.456], [3.945, 9.702, 26.705], [7.449, 7.26, 26.758], [2.01, 3.776, 21.877], [1.436, 10.021, 18.949], [3.971, 5.941, 22.968], [5.559, 8.218, 19.262], [7.45, 5.829, 25.231], [2.421, 2.04, 22.711], [9.882, 10.032, 21.229], [5.919, 9.814, 21.58], [5.57, 4.598, 22.527], [0.625, 5.294, 20.572], [1.313, 9.525, 21.026], [3.947, 7.262, 26.757], [3.95, 4.458, 26.703], [2.466, 1.252, 18.561], [0.616, 3.25, 20.312], [0.445, 9.704, 26.702], [3.948, 5.831, 25.231], [4.137, 5.589, 15.919], [0.487, 7.927, 20.015], [7.454, 2.016, 26.772], [3.95, 0.584, 25.243], [0.451, 4.459, 26.698], [3.967, 4.588, 19.012], [5.704, 9.671, 24.752], [2.2, 6.951, 24.933], [5.704, 3.166, 26.338], [2.202, 1.698, 24.949], [7.599, 5.582, 18.301], [5.699, 6.945, 24.941], [4.207, 0.115, 18.361], [2.197, 9.674, 24.747], [9.202, 4.423, 24.748], [2.203, 3.17, 26.333], [5.703, 1.695, 24.956], [9.328, 1.204, 22.222], [3.572, 9.405, 20.554], [9.2, 1.699, 24.951], [7.451, 0.581, 25.244], [8.538, 5.472, 20.75], [6.915, 7.828, 16.637], [2.084, 8.018, 22.167], [2.199, 8.414, 26.326], [2.871, 1.686, 16.701], [2.076, 5.929, 21.942], [0.449, 5.833, 25.225], [7.454, 4.457, 26.706], [9.194, 9.674, 24.751], [9.168, 4.966, 22.577], [9.804, 6.387, 19.434], [0.45, 7.263, 26.753], [7.302, 5.614, 23.12], [3.105, 6.165, 20.161], [0.006, 2.141, 15.598], [5.296, 3.261, 18.262], [2.889, 7.882, 18.673], [1.284, 6.374, 16.066], [9.951, 3.191, 22.135], [5.325, 6.796, 14.693], [5.056, 6.175, 17.774], [5.179, 1.441, 20.478], [4.364, 2.944, 22.794], [4.584, 3.804, 15.556], [6.652, 8.619, 12.828], [2.336, 5.331, 14.898], [4.27, 8.563, 22.78], [8.309, 7.66, 14.563], [5.38, 4.779, 20.523], [6.757, 7.167, 18.239], [10.052, 3.233, 17.154], [6.643, 1.797, 12.57], [9.722, 10.373, 16.578], [5.34, 1.664, 16.405], [9.351, 10.251, 18.881], [6.872, 0.04, 18.91], [0.298, 7.327, 14.844], [9.994, 4.277, 18.727], [9.295, 0.745, 15.035], [6.487, 8.143, 14.584], [9.754, 9.751, 14.033], [5.356, 10.2, 19.836], [8.286, 7.927, 19.037], [6.885, 3.072, 21.998], [7.237, 3.482, 19.612], [0.133, 4.657, 16.173], [2.425, 2.714, 14.626], [0.437, 1.995, 18.253], [5.721, 9.548, 15.22], [2.5, 3.207, 19.285], [7.604, 0.916, 15.4]]}, "structure_after_r2SCAN": {"cell_angstrom": [10.5, 10.5, 32.0], "elements": "O O Si O Si O O O O O Si Si O O O O O O O Si O O Si O O O O O Si O O O O Si O Si O Si O O Si O O O Si O O O Si O Si Si Si Si Si O O O O O O O O O Si Si Si Si O Si O Si O O O Hf O O O O O O O Hf Hf O O O O O Hf Hf O O O O O O Hf Hf O O Hf O Hf O O Hf Hf O Hf Hf O O Hf O Hf O O Hf O O O O O O Hf O Hf O O Hf O O O Hf O Hf Hf O O Hf Hf O O O O O La W O O O O O O O O La O O W W O O La La O O O W W O W O O La O La O O O O", "tags": "111011001000011111000100110010101011101010011011010000000011000001111111212212121112222111212211112111111221122112221222212122221122111211222112111111111111111111111111111111111111111", "positions_angstrom": [[1.969, 3.569, 11.931], [10.362, 4.329, 9.534], [1.283, 0.648, 9.255], [2.556, 7.418, 8.698], [2.579, 2.072, 11.722], [4.217, 2.356, 11.799], [2.048, 0.667, 7.871], [3.734, 3.728, 5.937], [1.364, 9.622, 9.821], [0.396, 8.59, 7.653], [4.088, 7.032, 8.347], [5.14, 9.681, 6.818], [4.251, 5.845, 7.26], [3.022, 7.869, 16.174], [10.06, 7.903, 12.341], [8.039, 4.031, 12.401], [0.164, 7.346, 9.85], [0.852, 5.802, 11.821], [7.866, 5.01, 7.548], [4.957, 4.532, 6.622], [5.914, 10.472, 8.02], [8.185, 10.494, 9.338], [1.022, 4.642, 8.511], [4.654, 8.32, 7.558], [4.993, 10.452, 12.076], [6.343, 8.97, 10.219], [7.579, 8.41, 7.849], [7.849, 2.363, 8.288], [8.237, 2.433, 12.288], [9.134, 9.117, 5.776], [9.311, 1.927, 13.411], [1.551, 3.405, 7.599], [7.103, 4.274, 9.925], [1.189, 8.236, 9.001], [4.795, 1.631, 14.237], [10.162, 6.699, 11.205], [4.626, 7.89, 11.893], [7.139, 3.821, 8.368], [3.482, 5.592, 11.741], [9.204, 5.132, 5.405], [2.079, 4.984, 11.141], [6.347, 9.361, 5.743], [3.873, 10.435, 6.145], [2.303, 4.991, 9.543], [5.676, 9.078, 11.662], [7.524, 7.031, 5.662], [6.15, 5.758, 11.822], [10.332, 1.264, 8.963], [2.306, 0.413, 6.287], [2.129, 1.497, 10.324], [7.704, 5.474, 6.0], [7.001, 9.549, 8.843], [0.225, 5.644, 5.793], [2.143, 3.384, 6.057], [7.676, 8.526, 6.223], [5.615, 3.677, 7.838], [6.231, 4.824, 5.593], [2.024, 1.841, 5.554], [4.898, 6.582, 9.658], [8.727, 2.01, 10.843], [0.423, 7.21, 5.337], [0.58, 5.734, 7.387], [1.295, 9.807, 5.621], [1.266, 4.502, 5.228], [0.193, 8.676, 6.062], [4.776, 6.395, 11.252], [7.514, 5.061, 11.252], [8.786, 1.494, 9.318], [8.642, 6.196, 11.109], [5.22, 1.437, 12.691], [2.166, 1.375, 13.106], [10.073, 8.354, 13.839], [9.729, 7.292, 24.907], [8.091, 1.099, 23.061], [7.98, 10.045, 26.681], [6.232, 8.756, 26.301], [2.284, 1.597, 20.846], [2.734, 4.773, 24.717], [0.832, 6.993, 17.55], [4.484, 2.362, 26.74], [0.851, 6.222, 23.062], [3.22, 5.641, 17.412], [8.773, 3.129, 17.161], [9.736, 3.514, 26.305], [0.981, 0.929, 25.207], [6.238, 4.764, 24.72], [0.985, 2.363, 26.734], [9.679, 2.129, 20.198], [1.162, 1.274, 23.117], [4.403, 0.848, 23.049], [9.73, 8.757, 26.3], [6.259, 1.726, 22.422], [4.477, 10.047, 26.675], [7.981, 7.605, 26.728], [2.529, 4.093, 21.842], [1.97, 10.318, 18.894], [4.504, 6.278, 22.929], [6.041, 8.512, 19.312], [7.981, 6.174, 25.201], [2.937, 2.349, 22.666], [10.432, 10.334, 21.199], [6.418, 10.149, 21.574], [6.107, 4.916, 22.489], [1.096, 5.604, 20.557], [1.842, 9.792, 20.951], [4.479, 7.607, 26.727], [4.482, 4.802, 26.673], [2.964, 1.568, 18.518], [1.113, 3.566, 20.273], [0.977, 10.048, 26.672], [4.48, 6.176, 25.201], [4.615, 5.792, 15.896], [1.009, 8.216, 19.921], [7.986, 2.36, 26.742], [4.482, 0.929, 25.213], [0.983, 4.803, 26.668], [4.467, 4.886, 18.995], [6.235, 10.015, 24.722], [2.732, 7.295, 24.903], [6.236, 3.511, 26.308], [2.734, 2.043, 24.919], [8.102, 5.892, 18.215], [6.231, 7.289, 24.911], [4.734, 0.467, 18.347], [2.729, 10.019, 24.717], [9.734, 4.768, 24.718], [2.734, 3.514, 26.303], [6.235, 2.04, 24.926], [9.856, 1.5, 22.175], [4.066, 9.727, 20.538], [9.732, 2.043, 24.921], [7.983, 0.926, 25.214], [9.027, 5.756, 20.699], [7.342, 8.247, 16.692], [2.59, 8.312, 22.141], [2.73, 8.759, 26.296], [3.328, 2.001, 16.674], [2.587, 6.226, 21.919], [0.981, 6.178, 25.195], [7.986, 4.801, 26.676], [9.726, 10.018, 24.721], [9.686, 5.278, 22.526], [10.289, 6.657, 19.367], [0.982, 7.607, 26.723], [7.835, 5.942, 23.096], [3.577, 6.466, 20.125], [0.344, 2.388, 15.523], [5.755, 3.556, 18.219], [3.382, 8.147, 18.591], [1.722, 6.644, 15.98], [10.461, 3.497, 22.093], [5.812, 7.045, 14.78], [5.552, 6.482, 17.763], [5.743, 1.761, 20.446], [4.895, 3.277, 22.757], [5.064, 4.029, 15.487], [6.827, 8.821, 12.854], [2.824, 5.591, 14.87], [4.77, 8.88, 22.752], [8.666, 8.123, 14.62], [5.893, 5.106, 20.488], [7.235, 7.472, 18.248], [10.496, 3.473, 17.108], [6.797, 1.749, 12.593], [10.306, 10.575, 16.511], [5.788, 1.897, 16.305], [9.871, 10.516, 18.824], [7.399, 0.295, 18.906], [0.656, 7.498, 14.759], [10.464, 4.537, 18.689], [9.758, 0.89, 14.972], [6.826, 8.5, 14.646], [10.33, 9.954, 13.928], [5.869, 10.5, 19.808], [8.779, 8.207, 19.053], [7.416, 3.404, 21.978], [7.734, 3.784, 19.552], [0.685, 4.857, 16.138], [2.78, 2.96, 14.561], [0.919, 2.26, 18.186], [5.918, 9.827, 15.278], [2.978, 3.518, 19.254], [8.075, 0.882, 15.444]]}, "run_times": ["melt and quench of 2 cells with the learned potential PET-MAD, 64 runs (183 atoms): 2,870 to 6,989 s each on 4 vCPUs (AMD EPYC, Intel Xeon).", "r²SCAN relaxation, 127 runs (183 atoms): 169 to 1,057 s each on 16 vCPUs (AMD EPYC, Intel Xeon).", "HSE06 single point, 3 runs (183 atoms): 567 to 1,254 s each on 16 vCPUs (AMD EPYC, Intel Xeon)."]}